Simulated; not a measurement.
{"material": "amorphous SiO₂/largely crystalline HfO₂ with an oxide layer of 50% Ca and 50% Pb", "family": "dipole layers between amorphous silica and largely crystalline hafnia", "design": {"dopant": "Ca", "codopant": "Pb", "share": 50}, "added_cations_1e14_per_cm2": {"Ca": 3.63, "Pb": 3.63}, "method": "Learned potentials made this structure. NEP89 quenched the two films, and PET-MAD relaxed them, and then, with every mass set to 25 u, melted the middle of the stack at 5000 K, held it at 3200 K for 4.5 ps, cooled it to 1400 K in 9 ps and then to 100 K, and relaxed it. r²SCAN at 500 eV (PAW, Γ point, dipole correction) then relaxed it for up to 12 steps, towards 0.12 eV/Å. Atoms tagged 0 stayed where the potentials put them, and those tagged 2 moved as one body. The undoped stacks' and crystalline oxides' values were calculated beforehand in the DFT code, with the same PAW files. A threshold shift is the vacuum step of a blank, which is the same stack with a layer of HfO₂, less this stack's.", "check_against_measurements": "This method missed its check: for six elements, differences between mean shifts were 0.32 V off, where 0.25 was allowed and predicting no change gives 0.44. That supports a large change's direction, and not its size. The other quantities are unchecked. No measured shift was compared for Ca. No measured shift was compared for Pb.", "limits": "There is no silicon channel, gate metal or fixed charge, and the layer was put at the interface by hand. The potentials have no explicit long-range electrostatics. PET-MAD's energies favour large dipoles more than r²SCAN's do, so it probably exaggerates differences between layers. The slab's free faces can set its gap. The melt's height is fixed by an assumed volume for each oxide, which the added thickness mostly repeats.", "note": "This is one small glass. Its step scatters from glass to glass by 0.6 to 1.2 V, depending on the layer, so only the mean of many is a prediction. A state's shares are as the DFT code divides it among the atoms, and another division would give other shares.", "zero_of_the_shifts": "The blank only adds HfO₂ to HfO₂, which should shift nothing, yet its vacuum step lies 0.26 ± 0.05 V from that of the stack with no layer, for an unknown cause. So the zero of these shifts is unsure by about that much, and those from the blank were mostly more negative than the measured ones.", "threshold_shift_of_all_cells_V": {"mean": -0.841, "standard_error": 0.073, "cells": 128, "mean_from_the_stack_with_no_layer": -0.576}, "r2SCAN": {"vacuum_step_hafnia_less_silica_eV": -2.05, "slab_gap_eV": 3.234, "highest_filled_state_shares": {"O": 0.69, "Si": 0.03, "Hf": 0.01, "Pb": 0.26, "Ca": 0.0}, "lowest_empty_state_shares": {"O": 0.43, "Si": 0.0, "Hf": 0.57, "Pb": 0.0, "Ca": 0.0}, "threshold_shift_V": 1.052, "largest_force_left_eV_per_angstrom": 0.082, "dopants": {"Ca": {"effective_coordination_number": 4.9, "oxygen_bond_angstrom": 2.304, "share_of_its_oxygens_on_Si": 0.67, "share_of_its_oxygens_on_Hf": 0.52}, "Pb": {"effective_coordination_number": 3.98, "oxygen_bond_angstrom": 2.403, "share_of_its_oxygens_on_Si": 0.87, "share_of_its_oxygens_on_Hf": 0.2}}, "Si_O_Si_bridges": 39, "oxygens_on_one_Si": 18, "O_O_bonds": 0}, "structure_from_the_learned_potentials": {"cell_angstrom": [10.5, 10.5, 29.0], "elements": "O O Si Si Si Si O Si O O O Si O O O O O O O O Si Si Si Si O O O O O O O Si O O O O O O Si O Si O O O Si Si Si Si O O Si Si Si O O O Si O O O O O O Si Si Si O O O O O O Hf O O O Hf O Hf O O Hf Hf O Hf O O O O Hf O Hf Hf O O O O O O O O O O O O O O O O Hf O O Hf Hf O Hf O O O O Hf Hf Hf O Hf Hf Hf Hf O O O O O O Hf O O O O Hf Hf O O Hf O O Pb Ca O Pb Ca O Pb O O Ca O O Pb Ca", "tags": "0100001111100111010100100100001000100110110110111110111110110001001100001121112222212221222111221122212121111112122221121212122112112221121121211111111111111111", "positions_angstrom": [[1.488, 1.186, 6.896], [3.672, 1.406, 9.954], [5.208, 3.607, 6.24], [2.001, 6.512, 8.461], [0.108, 1.765, 7.59], [2.524, 10.424, 6.67], [3.398, 3.339, 11.617], [10.266, 8.301, 14.46], [5.301, 4.685, 12.771], [7.028, 10.258, 10.846], [8.864, 2.904, 11.233], [10.142, 4.735, 7.89], [2.964, 9.984, 8.189], [9.431, 9.017, 10.472], [4.605, 9.494, 10.138], [9.0, 8.673, 15.411], [0.076, 7.246, 5.096], [0.005, 4.749, 13.308], [6.92, 10.474, 6.108], [5.648, 8.556, 12.558], [5.449, 0.636, 6.442], [6.545, 5.991, 6.382], [5.229, 4.718, 14.407], [3.738, 6.014, 6.105], [5.057, 3.62, 7.856], [0.884, 9.425, 17.362], [7.717, 6.801, 5.626], [5.443, 2.107, 5.763], [2.614, 6.814, 5.272], [1.752, 9.341, 5.738], [2.385, 7.153, 9.848], [5.653, 4.68, 8.92], [9.348, 0.839, 7.081], [1.266, 7.563, 7.465], [6.798, 4.047, 9.929], [9.539, 5.99, 7.07], [3.376, 6.123, 7.69], [2.238, 8.454, 12.108], [8.307, 4.225, 10.51], [9.103, 8.836, 6.211], [5.864, 9.007, 11.063], [0.281, 1.612, 9.179], [10.342, 3.314, 7.11], [9.449, 7.203, 13.447], [0.738, 0.502, 16.897], [9.23, 7.217, 6.026], [4.136, 4.766, 11.6], [7.202, 4.28, 15.83], [4.59, 5.142, 10.086], [9.232, 4.5, 9.191], [3.436, 1.685, 11.565], [4.172, 0.146, 9.067], [2.073, 7.053, 11.426], [9.729, 0.811, 16.377], [8.556, 5.498, 11.546], [0.552, 6.472, 11.494], [9.845, 5.936, 12.455], [7.96, 9.428, 8.306], [6.847, 7.99, 10.201], [1.035, 7.537, 15.242], [6.523, 4.466, 5.814], [3.907, 4.44, 5.677], [3.986, 0.092, 5.922], [7.989, 9.155, 9.9], [1.427, 7.761, 5.848], [8.323, 10.082, 6.879], [6.593, 5.568, 14.947], [3.034, 5.873, 12.098], [5.176, 6.732, 5.915], [1.083, 5.178, 8.501], [6.45, 5.825, 8.032], [5.37, 0.556, 8.062], [7.385, 1.0, 19.479], [1.815, 0.953, 15.827], [7.451, 4.274, 22.081], [2.132, 7.833, 19.285], [7.997, 10.369, 15.986], [7.412, 9.536, 18.719], [7.452, 8.055, 23.46], [0.456, 6.808, 21.879], [3.951, 4.28, 22.091], [5.702, 5.39, 22.365], [3.949, 8.058, 23.466], [9.11, 5.245, 20.297], [5.702, 0.146, 22.373], [0.451, 4.279, 22.091], [9.201, 1.509, 23.853], [9.624, 7.844, 19.732], [2.2, 1.514, 23.86], [3.951, 2.81, 23.484], [5.701, 1.511, 23.851], [0.364, 6.164, 19.704], [7.636, 7.806, 19.751], [2.245, 5.488, 20.322], [2.201, 9.206, 23.897], [2.201, 3.958, 23.904], [4.543, 1.082, 12.538], [4.499, 0.635, 17.926], [9.198, 3.954, 23.902], [0.454, 9.533, 22.081], [3.944, 1.561, 21.898], [6.989, 1.23, 17.367], [2.2, 6.764, 23.844], [3.717, 8.5, 16.855], [7.45, 1.556, 21.895], [8.546, 2.773, 19.389], [2.342, 0.448, 20.279], [5.626, 5.374, 20.238], [3.552, 2.958, 18.292], [5.301, 9.264, 17.716], [6.404, 9.052, 16.131], [3.939, 6.809, 21.88], [3.954, 1.437, 19.764], [0.453, 8.056, 23.465], [5.703, 9.202, 23.892], [2.201, 0.152, 22.378], [7.451, 9.529, 22.074], [1.368, 3.948, 15.967], [0.344, 9.582, 13.681], [3.949, 9.533, 22.081], [3.87, 6.624, 19.66], [0.451, 2.809, 23.485], [5.394, 2.486, 17.349], [9.202, 6.759, 23.832], [10.412, 2.25, 19.854], [9.201, 5.39, 22.364], [2.201, 5.396, 22.369], [2.06, 4.332, 17.712], [5.934, 2.655, 19.309], [5.704, 3.956, 23.903], [5.353, 7.988, 19.305], [0.712, 1.275, 18.371], [5.699, 6.762, 23.831], [0.453, 1.561, 21.898], [7.451, 2.807, 23.481], [7.533, 0.446, 14.269], [9.253, 0.432, 20.256], [9.2, 9.199, 23.89], [7.546, 6.336, 18.548], [7.296, 4.552, 19.398], [9.203, 0.146, 22.374], [0.779, 6.096, 17.759], [7.449, 6.802, 21.877], [1.945, 7.727, 17.188], [3.854, 5.118, 15.0], [0.694, 3.917, 19.152], [10.39, 2.708, 14.679], [1.825, 5.522, 14.372], [8.649, 3.81, 15.59], [6.845, 1.544, 12.444], [0.614, 9.543, 19.62], [6.694, 4.176, 17.392], [0.63, 3.072, 10.77], [3.378, 5.893, 17.852], [5.851, 3.328, 15.24], [7.03, 7.888, 14.152], [5.608, 0.308, 20.289], [1.943, 1.194, 12.019], [2.676, 10.075, 14.001], [0.63, 9.906, 11.357]]}, "structure_after_r2SCAN": {"cell_angstrom": [10.5, 10.5, 29.0], "elements": "O O Si Si Si Si O Si O O O Si O O O O O O O O Si Si Si Si O O O O O O O Si O O O O O O Si O Si O O O Si Si Si Si O O Si Si Si O O O Si O O O O O O Si Si Si O O O O O O Hf O O O Hf O Hf O O Hf Hf O Hf O O O O Hf O Hf Hf O O O O O O O O O O O O O O O O Hf O O Hf Hf O Hf O O O O Hf Hf Hf O Hf Hf Hf Hf O O O O O O Hf O O O O Hf Hf O O Hf O O Pb Ca O Pb Ca O Pb O O Ca O O Pb Ca", "tags": "0100001111100111010100100100001000100110110110111110111110110001001100001121112222212221222111221122212121111112122221121212122112112221121121211111111111111111", "positions_angstrom": [[1.488, 1.186, 6.896], [3.688, 1.427, 9.933], [5.208, 3.607, 6.24], [2.001, 6.512, 8.461], [0.108, 1.765, 7.59], [2.524, 10.424, 6.67], [3.296, 3.41, 11.521], [10.05, 8.529, 14.224], [5.224, 4.768, 12.604], [7.03, 10.144, 10.845], [8.828, 2.993, 11.284], [10.142, 4.735, 7.89], [2.964, 9.984, 8.189], [9.405, 8.86, 10.431], [4.589, 9.49, 10.121], [8.78, 8.907, 15.182], [0.076, 7.246, 5.096], [-0.113, 4.976, 13.219], [6.92, 10.474, 6.108], [5.542, 8.453, 12.474], [5.449, 0.636, 6.442], [6.545, 5.991, 6.382], [5.118, 4.793, 14.22], [3.738, 6.014, 6.105], [5.057, 3.62, 7.856], [0.598, 9.696, 17.07], [7.717, 6.801, 5.626], [5.443, 2.107, 5.763], [2.614, 6.814, 5.272], [1.752, 9.341, 5.738], [2.4, 7.219, 9.807], [5.653, 4.68, 8.92], [9.348, 0.839, 7.081], [1.266, 7.563, 7.465], [6.765, 4.038, 9.935], [9.539, 5.99, 7.07], [3.376, 6.123, 7.69], [2.123, 8.558, 12.044], [8.271, 4.273, 10.491], [9.103, 8.836, 6.211], [5.831, 8.923, 11.005], [0.252, 1.603, 9.19], [10.342, 3.314, 7.11], [9.262, 7.396, 13.251], [0.453, 0.768, 16.614], [9.23, 7.217, 6.026], [4.025, 4.842, 11.49], [7.082, 4.393, 15.629], [4.535, 5.19, 10.002], [9.214, 4.468, 9.173], [3.342, 1.755, 11.508], [4.172, 0.146, 9.067], [1.992, 7.159, 11.354], [9.442, 1.054, 16.11], [8.465, 5.612, 11.425], [0.472, 6.587, 11.362], [9.732, 6.122, 12.314], [7.96, 9.428, 8.306], [6.794, 7.914, 10.12], [0.818, 7.762, 14.999], [6.523, 4.466, 5.814], [3.907, 4.44, 5.677], [3.986, 0.092, 5.922], [7.966, 9.058, 9.87], [1.427, 7.761, 5.848], [8.323, 10.082, 6.879], [6.456, 5.675, 14.76], [2.932, 5.948, 12.018], [5.176, 6.732, 5.915], [1.083, 5.178, 8.501], [6.45, 5.825, 8.032], [5.37, 0.556, 8.062], [7.025, 1.261, 19.17], [1.546, 1.225, 15.566], [7.07, 4.559, 21.757], [1.756, 8.091, 19.025], [7.729, 10.61, 15.696], [7.062, 9.787, 18.43], [7.071, 8.34, 23.136], [0.075, 7.093, 21.554], [3.57, 4.565, 21.766], [5.321, 5.675, 22.04], [3.568, 8.343, 23.141], [8.728, 5.527, 19.984], [5.321, 0.431, 22.048], [0.07, 4.564, 21.766], [8.82, 1.794, 23.528], [9.25, 8.104, 19.396], [1.819, 1.799, 23.536], [3.57, 3.095, 23.16], [5.32, 1.796, 23.526], [-0.002, 6.432, 19.383], [7.268, 8.05, 19.447], [1.895, 5.729, 19.99], [1.82, 9.491, 23.572], [1.82, 4.243, 23.579], [4.375, 1.166, 12.56], [4.16, 0.908, 17.599], [8.817, 4.239, 23.578], [0.073, 9.818, 21.756], [3.563, 1.846, 21.573], [6.651, 1.454, 17.068], [1.819, 7.048, 23.519], [3.414, 8.77, 16.578], [7.069, 1.841, 21.571], [8.188, 3.032, 19.09], [1.973, 0.704, 19.972], [5.233, 5.636, 19.924], [3.228, 3.237, 18.033], [5.007, 9.543, 17.409], [6.135, 9.291, 15.845], [3.558, 7.094, 21.555], [3.583, 1.696, 19.433], [0.072, 8.341, 23.141], [5.322, 9.487, 23.568], [1.82, 0.437, 22.054], [7.07, 9.814, 21.75], [1.15, 4.16, 15.739], [0.13, 9.798, 13.438], [3.568, 9.818, 21.756], [3.529, 6.897, 19.351], [0.07, 3.094, 23.16], [5.065, 2.733, 17.044], [8.821, 7.044, 23.508], [10.05, 2.512, 19.532], [8.82, 5.675, 22.04], [1.82, 5.681, 22.045], [1.728, 4.593, 17.486], [5.582, 2.901, 19.011], [5.323, 4.241, 23.578], [4.994, 8.261, 19.001], [0.41, 1.551, 18.081], [5.318, 7.047, 23.506], [0.072, 1.846, 21.573], [7.07, 3.092, 23.156], [7.376, 0.737, 13.984], [8.89, 0.693, 19.941], [8.819, 9.484, 23.566], [7.144, 6.588, 18.239], [6.936, 4.8, 19.114], [8.822, 0.431, 22.049], [0.434, 6.362, 17.464], [7.068, 7.088, 21.552], [1.647, 7.986, 16.931], [3.741, 5.099, 14.86], [0.3, 4.189, 18.867], [10.193, 2.909, 14.381], [1.734, 5.721, 14.22], [8.559, 3.999, 15.469], [6.671, 1.635, 12.121], [0.24, 9.805, 19.308], [6.455, 4.349, 17.14], [0.597, 3.157, 10.714], [3.022, 6.204, 17.532], [5.786, 3.407, 14.988], [6.894, 7.913, 14.087], [5.235, 0.566, 19.969], [1.822, 1.294, 11.877], [2.484, 10.238, 13.88], [0.532, 10.022, 11.135]]}, "run_times": ["melt and quench of 2 cells with the learned potential PET-MAD, 64 runs (160 atoms): 2,418 to 5,605 s each on 4 vCPUs (AMD EPYC, Intel Xeon).", "r²SCAN relaxation, 128 runs (160 atoms): 101 to 1,026 s each on 16 vCPUs (AMD EPYC, Intel Xeon).", "HSE06 single point, 4 runs (160 atoms): 413 to 654 s each on 16 vCPUs (AMD EPYC)."]}